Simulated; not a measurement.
{"formula": "MgPtIn", "space_group": "P-62m", "property": "plasma frequency and Fermi velocity", "method": {"name": "r²SCAN", "program": "The DFT code and BoltzTraP2 26.3.1", "known_error": "In our tests on 28 metals, its plasma frequencies missed the measured ones by 13% in the median and were mostly too high, most of all in the magnets Fe and FeSn, at 1.7 and 2.6 times the measured."}, "notes": ["BoltzTraP2 interpolated the bands from 684 irreducible k-points. The sums over the Fermi surface are at 300 K, without spin–orbit coupling. The plasma frequency is Drude's, unscreened. All electrons are taken to have one mean free path λ, which isn't calculated. Correlations that make electrons heavier are left out."], "caution": "The crystal's structure or ground state is in some doubt; see the notes after the results.", "values": {"plasma_frequency_eV": 5.76, "rms_fermi_velocity_1e5_m_per_s": 8.92, "resistivity_times_mean_free_path_1e-16_ohm_m2": 13.9, "lowest_plasma_frequency_eV": 4.87, "highest_plasma_frequency_eV": 6.16, "resistivity_times_mean_free_path_along_best_axis_1e-16_ohm_m2": 12.7, "resistivity_times_mean_free_path_along_worst_axis_1e-16_ohm_m2": 17.1}, "structure": {"cell": {"a": 7.465, "c": 3.548}, "sites": [["Mg", "3f", 0.3916, 0, 0], ["Pt", "1a", 0, 0, 0], ["Pt", "2d", "1/3", "2/3", 0.5], ["In", "3g", 0.7226, 0, 0.5]], "relaxed_in": "r²SCAN", "starting_structure": "a calculated one from the Alexandria database"}, "ground_state": {"method": "r²SCAN", "program": "dft", "energy_above_hull_meV_per_atom": 42, "magnetic_order": "none"}, "notes_on_the_results": {"notes": ["The plasma frequency is 6.16 eV in the ab plane and 4.87 along c, with a root mean square of 5.76. On their own k-mesh, these sums have 0.30 states per eV and atom at the Fermi level.", "The resistivity times λ is 12.7 × 10⁻¹⁶ Ω m² in the ab plane and 17.1 along c, with a harmonic mean of 13.9.", "The remaining notes are on the crystal's structure and ground state.", "Another structure of this formula, one from Alexandria in space group F-43m, lies 29 meV per atom below the crystal."]}, "run_times": {"this_property": ["r²SCAN single point with band energies, 2 runs (9 atoms, 297 k-points): 24 s (bands at 56 k-points) and 48 s (bands at 120 k-points) on 4 vCPUs (Intel Xeon).", "r²SCAN single point with band energies, 5 runs (9 atoms, 297 k-points): from 10 s (bands at 280 k-points) to 24 s (bands at 320 k-points) on 16 vCPUs (AMD EPYC), summing to 95 s.", "BoltzTraP2, band interpolation and Boltzmann transport, 4 runs (9 atoms, 7 bands): from 12 s (56 irreducible k-points) to 16 s (684 irreducible k-points) on 4 vCPUs (AMD EPYC), summing to 54 s.", "Together these used 34 vCPU-minutes."]}}